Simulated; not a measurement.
{"material": "Ruddlesden–Popper Sr₃Ti₂O₇, as a (001) film clamped to the lattice of SrVO₃", "wanted": "its permittivity, soft modes and gap, as a capacitor's dielectric", "series": ["Ruddlesden–Popper Srₙ₊₁TiₙO₃ₙ₊₁, as a (001) film clamped to the lattice of SrVO₃: n changes", "Ruddlesden–Popper Sr₃Ti₂O₇, as a (001) film clamped to the lattice of an electrode: the electrode changes"], "method": "Plane-wave PAW DFT in VASP 6.6.1 (a patched build, r10), at 0 K and without spin, in a neutral periodic cell, Sr₆Ti₄O₁₄. It has a cutoff of 600 eV, mostly the GW potentials, a correction for Pulay stress, and 16 k-points, moved a quarter of a step off Γ. The learned potential PET-MAD searched for distortions from 33 shaken starts, and PBEsol relaxed its lowest minimum. Each functional relaxed the atoms and the lattice itself, and went on downhill wherever a vibration at Γ was unstable, alone or with a strain, whose stiffness was taken from the learned potential. So only distortions with this cell's period were tried. The film is a bulk cell with no surfaces, which can stretch and shear out of its plane. Its strain is counted from the stress-free cell's lattice in the same functional, made tetragonal at its own volume, and is positive in tension. The electrode gives only its lattice, which is relaxed in that functional without spin. The misfit is between the two crystals' lattices, each averaged to its ideal phase's symmetry. Force constants are by central differences: along all 69 directions in PBEsol, and along the soft and polar ones (14 in r²SCAN+rVV10 and 12 in the LDA) in the others, with PBEsol's between the rest. Optical permittivities and Born charges are by perturbation theory, which VASP doesn't have for meta-GGAs. So each permittivity that is labelled r²SCAN+rVV10 has that functional's structure and forces, but PBEsol's optical part and Born charges on that structure. For fields of 1 MV/cm, the atoms are relaxed at fixed strain under the field's forces on their zero-field Born charges, with the symmetry that the field leaves. Gaps are on a finer mesh through Γ. A hybrid's is for the r²SCAN+rVV10 structure, as PBEsol's gap there plus the hybrid's change from it on a coarse mesh. The dielectric-dependent hybrid is PBE0 with its share of exact exchange set to 1 over PBEsol's mean optical permittivity there.", "definitions": "Permittivities are relative and at fixed strain, for one domain with classical ions at 0 K, and have no part from moving walls, hopping defects or carriers. a, b and c are the conventional axes of the ideal Ruddlesden–Popper structure, as this cell deforms them. Where it shears them, values along a, b and c are along the three perpendicular directions that lie nearest to them. A mean is a third of the trace. A numerical range is for every force constant being 0.1 eV/Å² stiffer or softer, and a permittivity is given as over a value where a direction that carries a dipole is too flat to resolve. The permittivity between two fields is the change in electric displacement over the change in field, each applied to the relaxed cell. An axis's soft mode is the lowest transverse vibration that gives at least a tenth of the ions' permittivity along it, or else the one that gives most. Where several give about a tenth, a slight change in the forces can change which that is. Even with no strain, a film's plane can split equal vibrations, and so their share. A negative frequency is an imaginary one. A polar distortion is one that allows a polarisation which the ions on their ideal sites wouldn't, and may be only a dopant's off-centring. Shifts are from the nearest ideal sites, less the anions' mean shift. Their polarisation has no part from the electrons, and includes that of the atoms that move around a dopant or vacancy, which isn't ferroelectricity. Space groups hold within 0.012 Å, and coordinations are Hoppe's effective ones. A cell's framework is the bonds of the cations on Ti's sites, up to 1.3 times each one's mean length. The cell counts as its phase while it keeps most of the ideal framework's bonds, gains few others, and keeps roughly its shape, so it may be tilted, distorted, or rebuilt around a dopant.", "known_errors": ["Against measurements, where the first method is judged by marks that were set beforehand. In these checks alone, a cell with any polar distortion counts as having a 1/ε of 0, since none of the measured crystals is ferroelectric.", "1/ε of titanates and KTaO₃ at room temperature, in r²SCAN+rVV10, PBEsol and the LDA: 5 values are off by a mean 46%, 61% and 32%, or with signs −43%, −61% and −12% (mark 20%). That misses. Scored again afterwards, with each polar cell's own permittivity: 5 values are off by a mean 36%, 42% and 32%, or with signs −33%, −41% and −12%.", "1/ε of rutile, titanates and BaZrO₃ under 50 K, in r²SCAN+rVV10, PBEsol and the LDA: 6 values are off by a mean 32%, 49% and 31%, or with signs −27%, −49% and −2.7% (mark 20%). That misses.", "1/ε between undoped oxides or their axes, in r²SCAN+rVV10, PBEsol and the LDA: 20 changes are off by 23%, 24% and 26% of their mean size (mark 50%); the sign is right in 20, 20 and 20 of 20 (mark 80%). That passes. Scored again afterwards, with each polar cell's own permittivity: 20 changes are off by 24%, 26% and 26% of their mean size; the sign is right in 20, 19 and 20 of 20.", "Whether a crystal, alloy or strained film is ferroelectric when cold, in r²SCAN+rVV10, PBEsol and the LDA: it's right in 17, 15 and 17 of 19 (mark 80%). That passes.", "Anatase's soft mode under strain, with no measurement on strained rutile, in r²SCAN+rVV10, PBEsol and the LDA: 3 changes are off by 113%, 121% and 62% of their mean size (mark 50%); the sign is right in 3, 3 and 3 of 3 (mark 100%). That misses.", "SrTiO₃'s permittivity between ±1 MV/cm at room temperature, from a fit that is probably extrapolated, and which of two directions in rutile a field lowers more, in r²SCAN+rVV10, PBEsol and the LDA: 1 value is off by 39%, 54% and 17%, or with signs 39%, 54% and 17% (mark 30%); the sign is right in 1, 1 and 1 of 1 (mark 100%). That misses.", "Undoped oxides' soft modes at room temperature, in r²SCAN+rVV10, PBEsol and the LDA: 11 values are off by a mean 17%, 27% and 15%, or with signs −14%, −27% and −9% (mark 15%). That misses.", "Lattice constants from rutile to RuO₂, IrO₂ and SnO₂, in r²SCAN+rVV10, PBEsol and the LDA: 6 changes are off by 10%, 17% and 16% of their mean size (mark 20%); the sign is right in 6, 6 and 6 of 6 (mark 100%). That passes.", "Undoped oxides' lattice constants at room temperature, in r²SCAN+rVV10, PBEsol and the LDA: 12 values are off by a mean 0.2%, 0.3% and 1.2%, or with signs −0.2%, −0.3% and −1.2% (mark 0.5%). That passes.", "Undoped oxides' optical permittivity, which for the first method is PBEsol's on its structure, in r²SCAN+rVV10, PBEsol and the LDA: 7 values are off by a mean 15%, 16% and 15%, or with signs 15%, 16% and 15% (mark 10%). That misses.", "Undoped oxides' gaps, mostly optical ones, in HSE06, the dielectric-dependent hybrid, r²SCAN+rVV10, PBEsol and the LDA: 18 values are off by a mean 8%, 6%, 29%, 42% and 40%, or with signs −2.6%, 3.0%, −29%, −42% and −40% (mark 10%); 11 changes are off by 38%, 20%, 38%, 48% and 43% of their mean size (mark 50%); the sign is right in 10, 11, 10, 9 and 10 of 11 (mark 80%). That passes.", "A ferroelectric cell's permittivity is that of one frozen domain. So a dopant or strain that makes it more polar can lower it here, and yet raise it at room temperature, by bringing the Curie point nearer. No such permittivity has a check against measurements.", "A finer k-mesh moved a soft mode's force constant by up to 0.1 eV/Å² in rutile, anatase and SrTiO₃, which is about 3% of a permittivity of 100, and 30% of one of 1,000. Equivalent axes can differ by as much. Four cases were repeated whole on finer meshes, which moved their gaps by under 1%.", "In the first 63 repeats in Quantum ESPRESSO, with other potentials, PBEsol's 1/ε differed by a median 3%. Soft crystals differed more: KTaO₃'s permittivity was about 330 here and 2,500 there, and BaO's 109 and 75.", "The learned potential slightly favours polar forms. Of the first 135 cells that were searched again from another seed, two ended lower, by 1 and 4 meV per formula unit. "], "static_permittivity_normal_to_the_film": {"r²SCAN+rVV10": 34.1, "PBEsol": 35.8, "LDA": 31.6}, "static_permittivity_along_a_b_c": {"r²SCAN+rVV10": [63.6, 63.6, 34.1], "PBEsol": [76.7, 76.7, 35.8], "LDA": [64.6, 64.6, 31.6]}, "mean_static_permittivity": {"r²SCAN+rVV10": 53.7, "PBEsol": 63.1, "LDA": 53.6}, "optical_permittivity_along_a_b_c": {"PBEsol on the r²SCAN+rVV10 structure": [5.6, 5.6, 5.21], "PBEsol": [5.59, 5.59, 5.21], "LDA": [5.61, 5.61, 5.23]}, "normal to the film": {"static_permittivity's_numerical_range": {"r²SCAN+rVV10": [33.6, 34.7], "PBEsol": [35.2, 36.5], "LDA": [31.2, 32.1]}, "permittivity_between_fields_of_±1_MV_per_cm": {"r²SCAN+rVV10": 34.2, "PBEsol": 35.8, "LDA": 31.6}, "polarisation_gained_in_each_field_uC_per_cm2": {"r²SCAN+rVV10": [2.94, 2.94], "PBEsol": [3.08, 3.08], "LDA": [2.71, 2.71]}, "energy_stored_in_each_field_J_per_cm3": {"r²SCAN+rVV10": [1.47, 1.47], "PBEsol": [1.54, 1.54], "LDA": [1.36, 1.36]}}, "soft_mode_along_a_b_c_per_cm": {"r²SCAN+rVV10": [167, 167, 200], "PBEsol": [120, 120, 199], "LDA": [125, 125, 213]}, "its_share_of_the_ions'_permittivity": {"r²SCAN+rVV10": [0.23, 0.23, 0.39], "PBEsol": [0.11, 0.11, 0.39], "LDA": [0.1, 0.1, 0.35]}, "the_cell's_lowest_and_highest_optical_vibration_per_cm": {"PBEsol": [86, 854]}, "gap_eV": {"r²SCAN+rVV10": 2.5, "PBEsol": 2.13, "LDA": 2.15, "HSE06": 3.62, "dielectric-dependent hybrid": 3.75}, "dielectric-dependent_hybrid's_share_of_exact_exchange": 0.183, "space_group": {"r²SCAN+rVV10": "Ccce", "PBEsol": "Ccce", "LDA": "Ccce"}, "a_b_c_A": {"r²SCAN+rVV10": [3.818, 3.818, 20.572], "PBEsol": [3.811, 3.811, 20.561], "LDA": [3.776, 3.776, 20.375]}, "angles_deg": {"r²SCAN+rVV10": [90.0, 90.0, 90.0], "PBEsol": [90.0, 90.0, 90.0], "LDA": [90.0, 90.0, 90.0]}, "volume_per_formula_unit_A3": {"r²SCAN+rVV10": 149.97, "PBEsol": 149.27, "LDA": 145.27}, "mean_polar_shift_of_Ti_along_a_b_c_A": {"r²SCAN+rVV10": [0.0, 0.0, 0.0], "PBEsol": [0.0, 0.0, 0.0], "LDA": [0.0, 0.0, 0.0]}, "mean_angle_at_the_anions_that_join_octahedra_deg": {"r²SCAN+rVV10": 175.5, "PBEsol": 172.1, "LDA": 171.1}, "as_a_film": {"normal_along_a_b_c": [0.0, 0.0, 1.0], "electrode's_a_A": {"r²SCAN+rVV10": [3.818], "PBEsol": [3.811], "LDA": [3.776]}, "strain_of_a_that_sets_the_plane_percent": {"r²SCAN+rVV10": [-1.86], "PBEsol": [-1.95], "LDA": [-1.91]}, "mean_stress_in_the_plane_GPa": {"r²SCAN+rVV10": -6.4, "PBEsol": -5.8, "LDA": -5.9}, "energy_over_the_stress-free_cell_meV_per_formula_unit": {"r²SCAN+rVV10": 113.0, "PBEsol": 114.5, "LDA": 113.4}}, "what_explains_them_in_r²SCAN+rVV10": {"by_element": {"Sr": {"mean_bond_A": 2.671, "shortest_bond_A": 2.49, "coordination": 9.8, "largest_shift_A": 0.04, "mean_PBEsol_born_charge_along_a_b_c_e": [2.45, 2.45, 2.67]}, "Ti": {"mean_bond_A": 1.933, "shortest_bond_A": 1.911, "coordination": 5.9, "largest_shift_A": 0.03, "mean_PBEsol_born_charge_along_a_b_c_e": [7.28, 7.28, 5.6]}, "O": {"largest_shift_A": 0.09, "mean_PBEsol_born_charge_along_a_b_c_e": [-3.13, -3.13, -2.75]}}, "framework's_bonds": {"ideal": 24, "lost": 0, "new": 0}, "valence_edge": {"over_the_mean_potential_at_the_oxygen_cores_eV": 121.98, "elements'_shares": {"O": 0.98}}, "conduction_edge": {"over_the_mean_potential_at_the_oxygen_cores_eV": 124.48, "elements'_shares": {"Ti": 0.94}}}, "changes": {"from": "Ruddlesden–Popper Sr₃Ti₂O₇, as a (001) film at 0% biaxial strain", "1000 over the static permittivity normal to the film": {"r²SCAN+rVV10": -6.5, "PBEsol": -6.1, "LDA": -5.5, "methods_agree_on_the_sign": "yes"}, "1000 over the mean static permittivity": {"r²SCAN+rVV10": 8.7, "PBEsol": 8.6, "LDA": 7.6, "methods_agree_on_the_sign": "yes"}, "the permittivity between fields of ±1 MV/cm normal to the film": {"r²SCAN+rVV10": 6.3, "PBEsol": 6.3, "LDA": 4.6, "methods_agree_on_the_sign": "yes"}, "the gap, in eV": {"r²SCAN+rVV10": 0.15, "PBEsol": 0.21, "LDA": 0.24, "HSE06": 0.15, "dielectric-dependent hybrid": 0.14, "methods_agree_on_the_sign": "yes"}}, "r²SCAN+rVV10_structure": {"cell_A": [[3.818, 3.818, 0.0], [3.818, -3.818, 0.0], [-1.909, -1.909, -10.286]], "fractional_positions": {"Sr": "0.1855 0.5000 0.3710; 0.0000 0.5000 0.0000; 0.6855 0.0000 0.3710; 0.3145 0.0000 0.6290; 0.5000 0.0000 0.0000; 0.8145 0.5000 0.6290", "Ti": "0.4027 0.5000 0.8054; 0.0973 0.0000 0.1946; 0.9027 0.0000 0.8054; 0.5973 0.5000 0.1946", "O": "0.1422 0.2618 0.8081; 0.1658 0.7618 0.8081; 0.3065 0.5000 0.6131; 0.3578 0.2382 0.1919; 0.6422 0.2382 0.8081; 0.1935 0.0000 0.3869; 0.8065 0.0000 0.6131; 0.0000 0.0000 0.0000; 0.3342 0.7382 0.1919; 0.6658 0.7382 0.8081; 0.8342 0.7618 0.1919; 0.8578 0.2618 0.1919; 0.6935 0.5000 0.3869; 0.5000 0.5000 0.0000"}}, "run_times": ["a search with the learned potential PET-MAD, 3 runs (20 to 24 atoms): 65 to 92 s each on 16 vCPUs (AMD EPYC).", "PBEsol relaxation in VASP, 5 runs (20 to 24 atoms): 230 to 688 s each on 16 vCPUs (AMD EPYC).", "PBEsol forces on displaced atoms in VASP, 5 runs (24 atoms): 418 to 1,264 s each on 16 vCPUs (AMD EPYC, Intel Xeon).", "r²SCAN+rVV10 relaxation in VASP, 4 runs (20 to 24 atoms): 973 to 1,870 s each on 16 vCPUs (AMD EPYC, Intel Xeon).", "PBEsol permittivity and Born charges by perturbation theory in VASP, 3 runs (24 atoms): 1,429 to 2,142 s each on 16 vCPUs (AMD EPYC).", "r²SCAN+rVV10 forces on displaced atoms in VASP, 8 runs (24 atoms): 779 to 2,254 s each on 16 vCPUs (AMD EPYC, Intel Xeon).", "r²SCAN+rVV10 relaxation under constant forces in VASP, 2 runs (24 atoms): 1,097 to 1,376 s each on 16 vCPUs (Intel Xeon).", "r²SCAN+rVV10 levels on a fine mesh in VASP (24 atoms): 351 s on 16 vCPUs (AMD EPYC).", "PBEsol relaxation under constant forces in VASP (24 atoms): 423 s on 16 vCPUs (AMD EPYC).", "PBEsol levels on a fine mesh in VASP, 3 runs (24 atoms): 100 to 198 s each on 16 vCPUs (AMD EPYC, Intel Xeon).", "LDA relaxation in VASP, 3 runs (20 to 24 atoms): 263 to 1,064 s each on 16 vCPUs (AMD EPYC, Intel Xeon).", "LDA forces on displaced atoms in VASP, 2 runs (24 atoms): 796 to 1,117 s each on 16 vCPUs (AMD EPYC).", "LDA permittivity and Born charges by perturbation theory in VASP (24 atoms): 1,045 s on 16 vCPUs (AMD EPYC).", "LDA relaxation under constant forces in VASP (24 atoms): 247 s on 16 vCPUs (AMD EPYC).", "LDA levels on a fine mesh in VASP (24 atoms): 183 s on 16 vCPUs (AMD EPYC).", "HSE06 single point in VASP, 2 runs (24 atoms): 494 to 593 s each on 32 vCPUs (AMD EPYC, Intel Xeon).", "dielectric-dependent hybrid single point in VASP (24 atoms): 580 s on 32 vCPUs (AMD EPYC)."]}